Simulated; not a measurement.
{"formula": "Cr2O3", "space_group": "R-3c", "property": "the optical frequencies, with the atoms that move in each", "method": {"name": "lattice dynamics at Γ, starting from the crystal as relaxed in PBE0", "program": "our DFT code", "run_in": "PBE0", "as_run": ["Our DFT code calculated the vibrations at Γ by perturbation theory in PBE0, for the relaxed crystal, in its magnetic order. The force constants come from a coarser k-mesh than usual, on which soft polar vibrations come out too soft."], "in_general": "The harmonic frequencies at the zone centre of the primitive cell are calculated in the ground state's own method and magnetic order, for a metal or an insulator. They leave out the longitudinal shift, anharmonicity and the rest of the zone, so they can't show that a crystal is stable. Against 15 or more crystals' measurements, r²SCAN's and HSE06's highest frequency was typically 2 or 3% off, more if soft. Our DFT code gives the force constants, or VASP the forces on displaced atoms, from which our own scripts take them. The scripts impose the crystal's symmetry and the acoustic sum rule, and find the modes."}, "notes": ["Our DFT code calculated the vibrations at Γ by perturbation theory in PBE0, for the relaxed crystal, in its magnetic order. The force constants come from a coarser k-mesh than usual, on which soft polar vibrations come out too soft."], "values": {"lowest_optical_vibration_at_Γ_in_cm⁻¹": 265, "highest_vibration_at_Γ_without_the_longitudinal_shift_in_cm⁻¹": 702}, "structure": {"cell": {"a": 4.95, "c": 13.586}, "sites": [["Cr", "12c", 0, 0, 0.1527], ["O", "18e", 0.3053, 0, 0.25]], "relaxed_in": "PBE0", "starting_structure": "a measured one from the Crystallography Open Database"}, "notes_on_the_results": {"notes": ["Optical vibrations at Γ in cm⁻¹, each with the element that has the largest share of its kinetic energy: 265 (97% Cr), 307 (×2, 89% Cr), 308 (×2, 97% Cr), 308 (94% Cr), 361 (×2, 68% O), 402 (×2, 73% Cr), 419 (86% O), 439 (100% Cr), 453 (×2, 95% O), 464 (97% O), 528 (×2, 100% O), 529 (83% O), 536 (×2, 77% O), 544 (94% O), 606 (×2, 96% O), 617 (×2, 93% O), 648 (100% O), 702 (100% O). In a polar crystal these are the transverse frequencies.", "Each element's frequency in cm⁻¹, if one of its atoms moved in every primitive cell, all in step, with the other atoms held, as a root mean square over sites and directions: Cr 337 and O 520. The root mean square of all the frequencies at Γ, with the three acoustic ones as zero, is 456 cm⁻¹."]}, "run_times": {"this_calculation": ["Our DFT code, PBE0 DFPT Γ-point phonons with their ground state (10 atoms, 50 k-points, spin-polarised): 7.3 min on 16 vCPUs (Intel Xeon)."]}}